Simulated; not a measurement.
{"formula": "K2BaCdAs2", "space_group": "Pmc2_1", "property": "effective masses", "method": {"name": "r²SCAN+rVV10 without spin–orbit coupling or phonons, as the bare bands' conductivity masses, averaged over each edge's carriers at 300 K", "program": "The DFT code and BoltzTraP2 26.3.1", "known_error": "In our tests against HSE06 with spin–orbit coupling, r²SCAN's mean masses were 8% off for the electrons of 12 semiconductors and 13% off for the holes of nine, which were mostly too light."}, "notes": ["A carrier's mass is the harmonic mean over directions.", "The distance to the next band is the least at one k-point, among the states within 0.1 eV of the edge.", "Coordinates of k are in the reciprocal axes of the conventional cell."], "caution": "The crystal's structure or ground state is in some doubt; see the notes after the results.", "values": {"electron_mass_mₑ": 0.15, "electron_masses_by_direction_mₑ": {"along a": 0.11, "along c": 0.16, "along b": 0.19}, "electron_density_of_states_mass_mₑ": 0.14, "effective_density_of_conduction_states_at_300_K_per_cm3": 1.3e+18, "conduction_bottom_at": "Γ", "distance_to_the_next_conduction_band_eV": 1.12, "hole_mass_mₑ": 1.0, "hole_masses_by_direction_mₑ": {"along a": 0.54, "along c": 0.98, "along b": 18}, "hole_density_of_states_mass_mₑ": 1.6, "effective_density_of_valence_states_at_300_K_per_cm3": 5e+19, "valence_top_at": "zone-boundary point k = (0, 0.5, 0)", "distance_to_the_next_valence_band_eV": 0.07}, "structure": {"cell": {"a": 4.768, "b": 9.362, "c": 8.092}, "sites": [["K", "2a", 0, 0.1631, 0], ["K", "2b", 0.5, 0.0751, 0.3272], ["Ba", "2a", 0, 0.4433, 0.3504], ["Cd", "2b", 0.5, 0.3183, 0.6932], ["As", "2a", 0, 0.1772, 0.608], ["As", "2b", 0.5, 0.3903, 0.0553]], "relaxed_in": "r²SCAN+rVV10", "starting_structure": "a calculated one, made by putting other elements into a structure from the Materials Project or the Crystallography Open Database and relaxing it with the learned potential PET-OMat"}, "ground_state": {"method": "r²SCAN+rVV10", "program": "dft", "energy_above_hull_meV_per_atom": 0, "magnetic_order": "none"}, "notes_on_the_results": {"notes": ["The remaining notes are on the crystal's structure and ground state.", "In r²SCAN+rVV10, a gap as narrow as this crystal's is often half the real one, or less."]}, "run_times": {"this_property": ["r²SCAN+rVV10 single point with band energies, 6 runs (12 atoms, 60 k-points): from 6 s (bands at 36 k-points) to 43 s (bands at 190 k-points) on 16 vCPUs, summing to 2.9 min.", "BoltzTraP2, band interpolation and Boltzmann transport (12 atoms, 5 bands, 449 irreducible k-points): 8 s on 4 vCPUs (AMD EPYC).", "Together these used 47 vCPU-minutes."]}}